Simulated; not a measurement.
{"film": "amorphous In–Ga–Zn oxide (In:Ga:Zn = 1:3:2)", "defect": "an oxygen vacancy", "method": "Plane-wave PAW DFT in VASP 6.6.1, with the potentials In_d, Ga_d_GW, Zn, O and H, at 450 eV, in a periodic amorphous cell of about 72 metal atoms, made self-consistent at the one k-point (¼, ¼, ¼). Each run begins with a rough one in PBEsol, which in a charged cell gives a BRMIX warning, as it starts from neutral atoms. Every run is a single point at a structure that r²SCAN relaxed in our DFT code, in a cell that a learned potential had quenched. A defect's structure is a minimum from a search about one site. It needn't be the lowest there, nor its charge the stable one. The cell has one defect for about 100 O, and a uniform background cancels any charge. Its O are matched to the perfect film's by the least movement, which also names any vacant site, and a distance from the defect is from the nearest of that site and its H. r²SCAN and LAK are meta-GGAs, and HSE06 is a screened hybrid. A hyperfine coupling, as ESR or ENDOR sees it, is between the cell's one unpaired electron and a nucleus, with the atoms at rest, scalar relativity and no spin–orbit coupling. It has an isotropic (Fermi contact) part and a dipolar one, and its principal values include both. The core's polarisation is included for O, and left out for the metals. The nuclear g-factors are 5.586 for ¹H, −0.758 for ¹⁷O, 1.231 for ¹¹⁵In, 1.344 for ⁶⁹Ga and 0.350 for ⁶⁷Zn, from PySCF's table. An atom's spin is that within its own sphere, so the atoms' spins add up to less than one, and H's small sphere holds only about 37% of a neutral H atom's. The spread is the share of the atoms over which the spin lies, by the participation ratio of their spins' sizes. The pattern's standard deviation is that in field of all the ESR lines together, resolved splittings included, from the couplings of all the cell's In, Ga and H, taken as those isotopes, over all directions, at a g of 2 and in a much greater field. It isn't one line's width, and where one nucleus gives most of it, ESR may see separate lines. In, Ga and Zn count as bonded to O within 2.65, 2.35 and 2.5 Å, and to H within 2.45, 2.2 and 2.25, and H to O within 1.3.", "film's_making": "The film is modelled by 8 cubic, periodic and stoichiometric cells of 168 atoms, with no surface and no hydrogen of their own. A learned potential cooled each from a melt, at 10 K/ps from 1,900 to 700 K, at no pressure. r²SCAN relaxed the cells to zero pressure, though a cube keeps a shear stress of about 1 GPa, and aged them: it put a vacancy (neutral, and +2) or a proton at each O, or a hydride beside each metal atom, relaxed, undid that and relaxed again, and kept any form that was over 0.04 eV lower with no O–O or metal–metal bond. A wider search can still find lower ones. A sputtered or ALD film isn't made so, and its structure may differ.", "known_errors": "Such a form is almost never the stable one, and many sites have none. Of about 2,100, 99% lay over the mean of the two neighbouring charges in HSE06, and a neutral H atom by 1.7 to 3.2 eV. In eight small radicals in r²SCAN, each element's largest principal values were on average within 3% of those of PySCF with all electrons. In another, whose spin lies in a p orbital of O, r²SCAN's isotropic part there was 50% too large, and HSE06's 4%. At a Zn with spin in its d shell, the core's term that is left out can exceed the isotropic coupling. In six defects' cells in r²SCAN, four k-points moved the largest isotropic coupling by at most 3%, though in three the gap closed, so a larger cell, which wasn't tried, might not hold the electron so. LAK's and HSE06's values are at r²SCAN's structure, and would differ at their own. No second code has repeated a film.", "lab_check": "Against the largest principal values at ten nuclei, of interstitial Zn in ZnSe, H in CaF₂, muonium in MgO and the radicals ZnH, GaO and InO, HSE06's median miss was 5%, with eight within 30%, which passes our bars of 15% and three quarters. r²SCAN's was 5%, and LAK's 6%. But the only Ga and In among them, in GaO and InO, were 46 and 68% too small in HSE06, 30 and 44% in r²SCAN, and 10 and 12% in LAK. We found no measured coupling of a vacancy, or in a film.", "series": "Hyperfine couplings: oxygen vacancies in amorphous In–Ga–Zn oxide (In:Ga:Zn = 1:3:2)", "cell": {"name": "cell 2, site 112", "atoms_with_no_defect": "In12 Ga36 Zn24 O96", "side_Å": 12.81, "film's_density_g/cm³": 5.48}, "charge": "+1", "metals_about_the_vacant_site_in_the_perfect_film": "Ga3", "atoms_within_4_Å_of_the_defect_or_described_below,_by_their_numbers_in_this_cell,_xyz_in_Å": "the vacant site: 0.00 0.00 0.00; Ga 46: 0.94 0.00 1.38; Ga 47: -0.23 1.30 -1.05; O 95: -0.71 -1.07 2.01; O 158: 2.45 -0.12 0.25; O 104: 1.07 -1.59 -2.02; O 73: -1.82 0.93 -1.90; O 108: 0.71 1.61 2.21; O 150: 1.30 1.38 -2.18; O 84: -2.67 1.35 0.79; Zn 48: -2.53 -0.38 1.79; O 140: -0.38 3.09 -0.45; Ga 45: -0.12 -2.90 -1.57; Zn 68: 2.61 -1.89 -0.86; O 146: -1.74 -2.12 -1.90; Ga 16: 0.25 3.16 1.35; O 105: 0.29 -3.44 0.17; O 115: 1.84 -1.00 2.78; Zn 49: 3.10 1.29 -1.21; Ga 27: 1.69 -0.31 -3.20; Zn 53: -1.74 -0.63 -3.14; Ga 24: -3.32 1.48 -0.94; In 8: -1.13 -3.30 1.66; Zn 67: -1.94 4.14 -1.19; Zn 55: 4.45 -0.25 0.68", "electrons": "one more than O²⁻, OH⁻, H⁻ and H₂ need", "spin's_spread": {"r²SCAN": 0.04, "LAK": 0.041, "HSE06": 0.036}, "atom_with_the_most_spin_in_its_sphere": {"r²SCAN": "Ga 47", "LAK": "Ga 47", "HSE06": "Ga 47"}, "nuclei,_which_are_any_H_and_the_atoms_with_the_most_spin_or_contact_density": [{"nucleus": "⁶⁹Ga of atom 47", "neighbours": "O at 1.83, 1.90 and 1.90 Å; nearest metal Ga at 2.99 Å", "from_the_defect_Å": 1.69, "in_the_perfect_film": "O at 1.82, 1.87, 1.87 and 1.89 Å; nearest metal Zn at 2.99 Å", "moved_from_there_Å": 0.18, "spin_in_s,_p_and_d": {"r²SCAN": "0.101 0.103 0.008", "LAK": "0.103 0.102 0.007", "HSE06": "0.104 0.107 0.010"}, "isotropic_coupling_MHz": {"r²SCAN": 1953, "LAK": 2016, "HSE06": 1989}, "principal_values_MHz": {"r²SCAN": [1885, 1887, 2089], "LAK": [1943, 1944, 2161], "HSE06": [1917, 1919, 2131]}}, {"nucleus": "¹⁷O of atom 158", "neighbours_(and_how_many_O_each_metal_has)": "Ga at 1.88 Å (4 O), Zn at 2.05 Å (4 O), Zn at 2.10 Å (5 O), Zn at 2.14 Å (5 O)", "from_the_defect_Å": 2.47, "in_the_perfect_film": "Ga at 1.79 Å (4 O), Zn at 1.93 Å (5 O), Zn at 1.94 Å (4 O)", "moved_from_there_Å": 0.89, "spin_in_s,_p_and_d": {"r²SCAN": "0.005 0.050 0.000", "LAK": "0.006 0.053 0.000", "HSE06": "0.006 0.047 0.000"}, "isotropic_coupling_MHz": {"r²SCAN": -48.1, "LAK": -49.9, "HSE06": -49.2}, "principal_values_MHz": {"r²SCAN": [-37.7, -38.2, -68.3], "LAK": [-39.5, -40.4, -69.8], "HSE06": [-39.1, -39.5, -68.8]}}, {"nucleus": "⁶⁹Ga of atom 46", "neighbours": "O at 1.83, 1.88, 1.95 and 2.07 Å; nearest metal Ga at 2.99 Å", "from_the_defect_Å": 1.67, "in_the_perfect_film": "O at 1.79, 1.82, 1.88 and 1.89 Å; nearest metal Ga at 3.09 Å", "moved_from_there_Å": 0.46, "spin_in_s,_p_and_d": {"r²SCAN": "0.015 0.027 0.013", "LAK": "0.013 0.024 0.013", "HSE06": "0.017 0.030 0.014"}, "isotropic_coupling_MHz": {"r²SCAN": 285, "LAK": 259, "HSE06": 298}, "principal_values_MHz": {"r²SCAN": [259, 261, 334], "LAK": [232, 233, 312], "HSE06": [271, 273, 349]}}, {"nucleus": "¹⁷O of atom 73", "neighbours_(and_how_many_O_each_metal_has)": "Ga at 1.83 Å (3 O), Ga at 1.87 Å (4 O), Zn at 1.99 Å (4 O)", "from_the_defect_Å": 2.79, "in_the_perfect_film": "Ga at 1.82 Å (4 O), Ga at 1.86 Å (4 O), Zn at 2.02 Å (4 O)", "moved_from_there_Å": 0.24, "spin_in_s,_p_and_d": {"r²SCAN": "0.004 0.050 0.000", "LAK": "0.004 0.054 0.000", "HSE06": "0.004 0.048 0.000"}, "isotropic_coupling_MHz": {"r²SCAN": -30.8, "LAK": -32.5, "HSE06": -29.5}, "principal_values_MHz": {"r²SCAN": [-20.3, -20.6, -51.6], "LAK": [-21.9, -22.2, -53.5], "HSE06": [-19.3, -19.4, -49.7]}}, {"nucleus": "⁶⁷Zn of atom 55", "neighbours": "O at 1.88, 1.95, 2.03 and 2.05 Å; nearest metal Zn at 2.79 Å", "from_the_defect_Å": 4.51, "in_the_perfect_film": "O at 1.92, 1.94, 1.94 and 2.08 Å; nearest metal Zn at 2.79 Å", "moved_from_there_Å": 0.08, "spin_in_s,_p_and_d": {"r²SCAN": "0.002 0.003 0.003", "LAK": "0.002 0.003 0.003", "HSE06": "0.002 0.003 0.002"}, "isotropic_coupling_MHz": {"r²SCAN": 9.9, "LAK": 9.2, "HSE06": 9.0}, "principal_values_MHz": {"r²SCAN": [8.8, 9.1, 11.8], "LAK": [8.1, 8.4, 11.2], "HSE06": [8.1, 8.3, 10.7]}}, {"nucleus": "⁶⁷Zn of atom 67", "neighbours": "O at 1.89, 2.03, 2.05 and 2.08 Å; nearest metal Ga at 3.01 Å", "from_the_defect_Å": 4.73, "in_the_perfect_film": "O at 1.89, 2.03, 2.04 and 2.08 Å; nearest metal Ga at 3.02 Å", "moved_from_there_Å": 0.05, "spin_in_s,_p_and_d": {"r²SCAN": "0.003 0.002 0.001", "LAK": "0.003 0.002 0.001", "HSE06": "0.003 0.002 0.000"}, "isotropic_coupling_MHz": {"r²SCAN": 14.3, "LAK": 12.6, "HSE06": 12.3}, "principal_values_MHz": {"r²SCAN": [13.8, 13.9, 15.2], "LAK": [12.1, 12.2, 13.5], "HSE06": [11.9, 11.9, 13.1]}}], "ESR_pattern's_standard_deviation_mT": {"whole": {"r²SCAN": 79.0, "LAK": 81.3, "HSE06": 80.5}, "without_the_nucleus_that_adds_most": {"r²SCAN": 12.1, "LAK": 10.8, "HSE06": 12.4}}, "run_times": ["r²SCAN single point with spin, and hyperfine couplings, in VASP (167 atoms): 3,024 s on 16 vCPUs (AMD EPYC).", "LAK single point with spin, and hyperfine couplings, in VASP (167 atoms): 2,302 s on 16 vCPUs (AMD EPYC).", "HSE06 single point with spin, and hyperfine couplings, in VASP (167 atoms): 3,209 s on 32 vCPUs (AMD EPYC)."]}